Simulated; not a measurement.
{"step": "H in the O vacancy → the vacancy + H on a nearby anion, in a cell of charge +1", "site": "a vacancy of O", "place": "5.2 Å into the amorphous Al₂O₃ from interface 1, amorphous In₃GaZn₂O₈ under amorphous Al₂O₃", "stack": "amorphous Al₂O₃ on amorphous In₃GaZn₂O₈", "series": ["the reactions of one O vacancy (at O79, a vacancy of O) in a stack of amorphous Al₂O₃ on amorphous In₃GaZn₂O₈, by the reagent", "the step H in the O vacancy → the vacancy + H on a nearby anion, in a cell of charge +1, at the O vacancy of amorphous Al₂O₃ in a stack of amorphous Al₂O₃ on amorphous In₃GaZn₂O₈, by its depth at interface 1, amorphous In₃GaZn₂O₈ under amorphous Al₂O₃", "H in the O vacancy → the vacancy + H on a nearby anion, in a cell of charge +1, at the vacancy that O79 leaves in a stack of amorphous Al₂O₃ on amorphous InGa₃Zn₂O₈, and in stacks made from the same glass, by the channel's share of In among In and Ga"], "model": "The clean cell has 270 atoms and is 11.0 × 11.0 Å in the plane. It repeats 15 Å of amorphous In₃GaZn₂O₈ and 12 Å of amorphous Al₂O₃, with no vacuum. The periodic stack has 15 Å of amorphous In₃GaZn₂O₈ and 12 Å of amorphous Al₂O₃, with two abrupt interfaces and no hydrogen. Both glasses were melted and quenched together, with walls to keep their cations from mixing, on the learned potential NEP89, and then annealed on the learned potential PET-MAD, while a restraint kept the layers from polarising along the normal. This one was chosen from 8 that r²SCAN relaxed, by their energies, gaps, built-in fields and odd coordinations. It was quenched as InGaZnO₄, and In then replaced half of the Ga, evenly in depth and on the sites with more neighbours. r²SCAN aged it by keeping whichever of 882 local disturbances lowered it, and relaxed its atoms and its period at a fixed area. The glass rearranged on that replacement, with atoms moving by up to 2.1 Å, so a site may have other neighbours than in the InGaZnO₄ stack. It is one model of many possible local structures.", "method": "Plane-wave PAW DFT in our DFT code, with waves that fade out about a cutoff of 510 eV and end at 561, the one k-point (¼, ¼, ¼) and 0.01 eV of Gaussian smearing. A model of springs sketched routes for this step, with its possible partners and the sides from which they meet. A learned potential followed those, and proposed 4 routes. The meta-GGA r²SCAN took a single point at each one's top, and relaxed the ends of each, with all atoms free in a fixed lattice. It ran a climbing-image nudged elastic band of five inner images on 3 of them, and the one with about the lowest top is given, with a preference for the named bonds and for low ends. The screened hybrid HSE06 then relaxed that route's ends and band again. The values in the double range-separated hybrid HISS are single points on HSE06's structures. A charge's periodic images are removed by this study's own solution of Komsa and Pasquarello's model for layered dielectrics. A band edge is the bulk's in the same functional, lined up by the potential in its layer. Every functional's start, top and end were solved with a search for lower electronic states. This is one step at one site of one model, and another mechanism can be lower. The energies have no vibrations, tunnelling or temperature.", "known_errors": "Against 10 measured activation energies of H₂'s reaction with dangling bonds and of the H's loss, with zero-point terms, HSE06 was 0.35 eV off on average (16% of their size). That missed our marks, but beat predicting no change between like cases. The others' mean misses were: HISS 0.36 eV (17%), r²SCAN 0.39 eV (18%). At the Si and Ge of a channel, its barriers counted from H₂ in the gas were on average 0.33 eV too low (21%), and its energies to free an H atom 0.48 eV too high (18%). Some of the measured barriers count from H₂ dissolved in the oxide, which could move that first error by 0.1 eV (6%) either way. Those are all in Si, SiGe, SiC or SiO₂, and no other material's, passivant's or step's energy was checked. In 162 cases drawn at random, a wider search from another seed found a top over 0.1 eV lower in r²SCAN for 11, by up to 1.05 eV (65% of its barrier). In 124 cases, VASP's r²SCAN barrier on the same structures differed by 0.01 eV on average (0.9%).", "notes": ["In HSE06 an atom over 5 Å away moves by over 0.4 Å between the ends, so the energies may include a change in the stack itself.", "The two paths differ in whether Al156–H271 changes, so some of the functionals' spread may come from that."], "conventions": "The reaction energy is the end's less the start's. Each is this route's own local minimum, with the reactants or the products side by side, and their lowest form can lie well under it. Atoms keep their numbers in the clean stack, but for added ones and the site's own H, which follow those, and z runs across the layers. Each near atom is given in one periodic image, so a bond may cross the cell's edge. An IAO charge is an atom's charge in our DFT code's intrinsic atomic orbitals. This thin cell's gap is wider than the bulk's, so it can hold a carrier on atoms that it would leave in a thick layer.", "bonds_in_HSE06": {"broken": ["Zn44–O264", "Al154–H271", "Al156–O210"], "formed": ["Ga11–O264", "Zn44–O104", "O84–Al182", "O210–H271"]}, "barrier_eV": {"HSE06": 3.5, "HISS": 3.81, "r²SCAN": 3.47}, "reverse_barrier_eV": {"HSE06": 1.44, "HISS": 1.48, "r²SCAN": 1.29}, "reaction_energy_eV": {"HSE06": 2.05, "HISS": 2.32, "r²SCAN": 2.18}, "agreement_of_the_functionals": {"spread_of_the_barrier": "0.34 eV, or 10% of HSE06's barrier", "all_give_the_reaction_energy_one_sign": true}, "paths": {"HSE06": {"distance_along_it_angstrom": [0.0, 0.99, 2.06, 3.07, 3.89, 4.78, 5.65], "uncorrected_energy_eV": [0.0, 0.1, 1.23, 3.5, 2.41, 2.13, 2.1], "lengths_angstrom": {"Ga11–O264": [2.55, 2.63, 2.6, 2.58, 2.57, 2.47, 2.14], "Zn44–O104": [2.57, 2.59, 2.56, 2.54, 2.53, 2.4, 2.14], "Zn44–O264": [2.13, 2.11, 2.12, 2.14, 2.14, 2.22, 2.59], "O84–Al182": [2.94, 2.71, 2.29, 2.24, 2.08, 2.07, 2.05], "Al154–H271": [1.7, 1.72, 1.63, 1.73, 2.36, 2.86, 2.81], "Al156–O210": [2.27, 2.64, 3.02, 2.91, 2.88, 2.77, 2.72], "O210–H271": [2.55, 2.63, 2.18, 1.25, 0.97, 0.98, 0.98]}}, "r²SCAN": {"distance_along_it_angstrom": [0.0, 0.95, 1.92, 3.05, 4.54, 5.19, 6.15], "uncorrected_energy_eV": [0.0, 0.09, 1.01, 3.48, 2.25, 2.33, 2.22], "lengths_angstrom": {"Ga11–O264": [2.59, 2.64, 2.58, 2.57, 2.47, 2.52, 2.17], "Zn44–O104": [2.56, 2.56, 2.51, 2.51, 2.41, 2.5, 2.18], "Zn44–O264": [2.1, 2.1, 2.13, 2.13, 2.19, 2.15, 2.49], "O84–Al182": [2.91, 2.67, 2.28, 2.2, 2.08, 2.48, 2.05], "Al154–H271": [1.7, 1.72, 1.64, 1.75, 2.88, 2.95, 2.82], "Al156–O210": [2.29, 2.65, 3.0, 2.91, 2.76, 2.6, 2.72], "Al156–H271": [1.94, 1.86, 1.64, 1.86, 2.39, 2.2, 2.37], "O210–H271": [2.55, 2.63, 2.25, 1.25, 0.98, 1.03, 0.98]}}}, "hydrogen's_vibrations_in_r²SCAN": {"moving_atoms_with_all_others_held": ["H271"], "harmonic_modes_per_cm": {"start": [902, 1051, 1541], "top": ["1243i", 1150, 1702], "end": [804, 1013, 3340]}, "zero_point_energy_to_add_eV": {"barrier": {"H": -0.04, "D": -0.028}, "reverse_barrier": {"H": -0.143, "D": -0.101}, "reaction_energy": {"H": 0.103, "D": 0.073}}}, "rates": {"about": "Estimates as (kT/h) exp(−barrier/kT), with any zero-point term above, and with no entropy or tunnelling. They are for atoms that already lie as at that end, so the supply of a reactant isn't in them. A barrier under 0.15 eV has none, nor has a path with no top between its ends, or an end that is held or that lies over a dip. The isotope ratio is from the harmonic partition functions of the modes above. An error of 0.1 eV is a factor of 18 at 125 °C, and of 6 at 400 °C.", "forward at 125 °C": {"log10_per_second": {"HSE06": -30.9, "HISS": -34.8, "r²SCAN": -30.5}, "spread_in_decades": 4.3, "rate_over_that_with_D_for_every_moving_H": 1.5}, "forward at 400 °C": {"log10_per_second": {"HSE06": -12.8, "HISS": -15.1, "r²SCAN": -12.5}, "spread_in_decades": 2.6, "rate_over_that_with_D_for_every_moving_H": 1.4}, "reverse at 125 °C": {"log10_per_second": {"HSE06": -3.5, "HISS": -4.0, "r²SCAN": -1.6}, "spread_in_decades": 2.4, "rate_over_that_with_D_for_every_moving_H": 3.7}, "reverse at 400 °C": {"log10_per_second": {"HSE06": 3.4, "HISS": 3.1, "r²SCAN": 4.6}, "spread_in_decades": 1.5, "rate_over_that_with_D_for_every_moving_H": 2.3}}, "electrons_in_HSE06": {"gap of amorphous In₃GaZn₂O₈, eV": 2.26, "start": {"iao_charges": {"H271": -0.25, "Al154": 1.21, "Al156": 1.26, "Al161": 1.37, "Al174": 1.35, "O210": -0.88}}, "top": {"iao_charges": {"H271": 0.18, "Al154": 1.06, "Al156": 1.05, "Al161": 1.36, "Al174": 1.27, "O210": -0.8}, "localised orbitals over the valence edge of amorphous In₃GaZn₂O₈": [{"eV": 1.43, "spin": "both", "filling": 1.0, "largest_shares": {"H271": 0.2, "Al154": 0.14, "O210": 0.13, "Al156": 0.11}}]}, "end": {"iao_charges": {"H271": 0.4, "Al154": 0.87, "Al156": 1.05, "Al161": 1.33, "Al174": 1.26, "O210": -0.74}, "localised orbitals over the valence edge of amorphous In₃GaZn₂O₈": [{"eV": 1.81, "spin": "both", "filling": 1.0, "largest_shares": {"Al154": 0.31, "Al156": 0.19, "O196": 0.08, "Al174": 0.05}}]}}, "ends_in_HSE06": {"start": [{"atom": "H271", "bonds_angstrom": {"Al154": 1.699}}, {"atom": "Al154", "bonds_angstrom": {"H271": 1.699, "O205": 1.767, "O215": 1.787, "O210": 1.84, "O98": 2.009}}, {"atom": "Al156", "bonds_angstrom": {"O239": 1.787, "O212": 1.793, "O196": 1.825, "O228": 1.837, "O210": 2.27}}, {"atom": "Al161", "bonds_angstrom": {"O217": 1.805, "O244": 1.805, "O255": 1.815, "O71": 1.816}, "bond_angles_degrees": [96.2, 99.2, 104.6, 109.6, 110.0, 135.9]}, {"atom": "Al174", "bonds_angstrom": {"O196": 1.726, "O270": 1.77, "O217": 1.787, "O98": 1.842}, "bond_angles_degrees": [88.8, 106.2, 110.5, 111.2, 113.5, 121.7]}, {"atom": "O210", "bonds_angstrom": {"Al182": 1.786, "Al154": 1.84, "Al171": 1.86, "Al156": 2.27}, "bond_angles_degrees": [88.2, 91.2, 97.2, 98.7, 113.1, 154.9]}], "end": [{"atom": "H271", "bonds_angstrom": {"O210": 0.977}}, {"atom": "Al154", "bonds_angstrom": {"O205": 1.797, "O215": 1.826, "O98": 2.031, "O210": 2.177, "Al156": 2.737}}, {"atom": "Al156", "bonds_angstrom": {"O212": 1.759, "O239": 1.856, "O196": 1.875, "O228": 1.908, "Al154": 2.737}}, {"atom": "Al161", "bonds_angstrom": {"O217": 1.802, "O71": 1.815, "O244": 1.822, "O255": 1.848}, "bond_angles_degrees": [94.0, 99.4, 101.0, 107.7, 109.3, 141.6]}, {"atom": "Al174", "bonds_angstrom": {"O196": 1.728, "O217": 1.788, "O270": 1.798, "O98": 1.864}, "bond_angles_degrees": [86.0, 106.8, 107.1, 109.0, 119.0, 122.0]}, {"atom": "O210", "bonds_angstrom": {"H271": 0.977, "Al171": 1.904, "Al182": 1.971, "Al154": 2.177}, "bond_angles_degrees": [90.4, 102.5, 105.7, 110.3, 120.7, 121.4]}]}, "near_atoms_in_HSE06_angstrom": {"start": {"H271": [-1.06, -0.87, 1.33], "O210": [0.27, -0.22, -0.75], "Al154": [-1.37, -0.96, -0.34], "Al156": [0.82, -0.41, 1.44], "O98": [-2.04, 0.93, -0.35], "O196": [0.18, 1.29, 1.61], "Al171": [1.15, -1.82, -1.15], "Al174": [-1.52, 1.48, 1.32], "O239": [2.4, 0.34, 1.06], "O228": [1.55, -1.94, 0.73], "O205": [-0.61, -2.52, -0.64], "Al182": [0.31, 0.52, -2.37], "Al189": [1.95, 2.01, 1.52], "O215": [-2.94, -1.26, -1.12], "O82": [3.03, -1.14, -1.33], "O62": [-1.38, 0.15, -2.93], "O113": [1.53, 1.81, -2.49], "O212": [1.05, -0.79, 3.18], "Al192": [-2.93, 0.4, -1.95], "O217": [-2.74, 0.85, 2.46], "O134": [0.91, -1.04, -3.07], "Al161": [-2.83, -0.79, 3.22], "O71": [-2.8, -2.5, 2.62], "O244": [-1.6, -0.58, 4.52], "O84": [0.0, 2.11, -4.82], "Ga11": [-2.79, -3.5, -4.15], "O264": [-2.33, 5.04, -3.69], "Zn44": [-3.16, 4.85, -5.65], "O104": [-2.63, 4.68, -8.16]}, "top, those over 0.1 Å from the start": {"H271": [0.0, 0.0, 0.0], "O210": [0.21, -0.26, -1.21], "Al156": [0.77, -0.38, 1.64], "O196": [0.19, 1.4, 1.84], "Al171": [1.13, -1.84, -1.0], "O239": [2.3, 0.36, 1.04], "O205": [-0.62, -2.51, -0.52], "Al182": [0.24, 0.67, -2.86], "O62": [-1.51, 0.25, -3.15], "O212": [1.1, -0.83, 3.29], "O134": [0.69, -0.89, -3.61], "O84": [0.01, 1.96, -4.67]}, "end, those over 0.1 Å from the start": {"H271": [0.98, 0.52, -0.55], "O210": [0.34, -0.01, -1.07], "Al154": [-1.4, -0.92, -0.12], "Al156": [0.68, -0.41, 1.59], "O196": [0.16, 1.38, 1.76], "Al171": [1.14, -1.72, -1.28], "O239": [2.2, 0.41, 0.91], "O205": [-0.56, -2.39, -0.72], "Al182": [0.26, 0.66, -2.92], "O62": [-1.48, 0.07, -3.06], "O134": [0.91, -1.02, -3.22], "O84": [0.01, 1.87, -4.56], "Ga11": [-2.77, -3.78, -4.1], "O264": [-2.29, 5.2, -3.58], "Zn44": [-3.04, 4.76, -6.02], "O104": [-2.63, 4.57, -8.11]}}, "other_routes_in_r²SCAN": ["Its end relaxed to the start's bonds, or most of the way.", "Its top lies 0.03 eV over the given one's.", "Its top lies 0.21 eV over the given one's."], "run_times": ["r²SCAN relaxation in our DFT code (270 atoms): 64 s on 16 vCPUs (AMD EPYC).", "r²SCAN single point with a search for lower states in our DFT code, 4 runs (270 atoms): 129 to 431 s each on 16 vCPUs (AMD EPYC).", "sketches of the reaction's routes from a model of springs: 4 s on 2 vCPUs (AMD EPYC).", "searches for saddles and their ends with a learned potential, and not DFT (270 atoms): 34 s on one shared H100.", "r²SCAN single point in our DFT code, 4 runs (270 atoms): 60 to 72 s each on 16 vCPUs (AMD EPYC, Intel Xeon).", "r²SCAN relaxation of a reaction's end in our DFT code, 8 runs (270 atoms): 100 to 275 s each on 16 vCPUs (AMD EPYC, Intel Xeon).", "r²SCAN elastic band in our DFT code, 3 runs (270 atoms): 1,019 to 1,300 s each on 16 vCPUs (AMD EPYC).", "HSE06 relaxation in our DFT code (270 atoms): 32 s on one H200.", "HSE06 single point with a search for lower states in our DFT code (270 atoms): 598 s on 32 vCPUs (AMD EPYC).", "HSE06 relaxation of a reaction's end in our DFT code, 2 runs (270 atoms): 15 to 21 s each on one H200.", "HSE06 elastic band in our DFT code (270 atoms): 141 s on one H200.", "HSE06 single point with a search for lower states in our DFT code, 2 runs (270 atoms): 36 to 42 s each on one H200.", "HSE06 single point with a search for lower states in our DFT code (270 atoms): 43 s on one H100.", "HISS single point with a search for lower states in our DFT code, 2 runs (270 atoms): 58 s each on one H100.", "HISS single point with a search for lower states in our DFT code (270 atoms): 909 s on 32 vCPUs (Intel Xeon).", "HISS single point with a search for lower states in our DFT code (270 atoms): 73 s on one H200.", "r²SCAN displacements of hydrogen in our DFT code, 3 runs (270 atoms): 205 to 256 s each on 16 vCPUs (AMD EPYC, Intel Xeon)."]}